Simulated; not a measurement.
{"formula": "Ca2LaZn3", "space_group": "P4/mmm", "property": "magnetic moments under pressure", "method": {"name": "r²SCAN, from cells of slightly less and more volume with the shape and atoms relaxed, at 0 K", "program": "dft", "known_error": "In our tests of r²SCAN on three strongly magnetic metals, the net moment's fall with pressure was within 12% of the measured one in two of them, but three times too small in YFe₂, and in 29 crystals whose d ln m/d ln V was 1 or more, another meta-GGA found no magnetic order in half, and typically differed by a factor of two in the rest."}, "caution": "The crystal's structure or ground state is in some doubt; see the notes after the results.", "values": {"log_moment_slope_with_log_volume": null, "hydrostatic_bulk_modulus_GPa": 39.2}, "structure": {"cell": {"a": 3.671, "c": 11.201}, "sites": [["Ca", "2g", 0, 0, 0.3367], ["La", "1a", 0, 0, 0], ["Zn", "1d", 0.5, 0.5, 0.5], ["Zn", "2h", 0.5, 0.5, 0.1739]], "relaxed_in": "r²SCAN", "starting_structure": "a calculated one from the Alexandria database"}, "ground_state": {"method": "r²SCAN", "program": "dft", "energy_above_hull_meV_per_atom": 34, "magnetic_order": "ferromagnetic", "kind_of_order_is_decided_in_this_method": false}, "notes_on_the_results": {"notes": ["With 2% less and more volume (steps of 0.02 in ln V), and the shape and atoms relaxed, in the same magnetic order, the pressure changes by +0.81 and −0.75 GPa, which is a bulk modulus of 39.2 GPa. Each 1% of volume changes a by 0.34% and c by 0.31%.", "The moments are too weak for a slope, at 0.044 μB per atom. From the squeezed cell to the stretched one, the integral of the spin density's size is 0.042, 0.044 and 0.045 μB per atom.", "The remaining notes are on the crystal's structure and ground state.", "The magnetic order is undecided, since a rougher run with opposed spins, which are slight within the atomic spheres, ended near or below parallel spins and wasn't followed up. DFT often gives a metal weak moments that the real one lacks, so this one's may not be real."]}, "run_times": {"this_property": ["r²SCAN relaxation in a fixed cell, 5 runs (6 atoms, 588 k-points, spin-polarised): from 8 s (2 steps) to 29 s (3 steps) on 16 vCPUs, summing to 77 s."]}}